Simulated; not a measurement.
{"formula": "BaMgO2", "space_group": "P4/nmm", "property": "point defect", "of": {"defect": "K on Ba's site"}, "method": {"name": "HSE06 supercell at one k-point, with the atoms held where r²SCAN left them after a search in PBEsol, and corrected for its size", "program": "VASP 6.6.1, with our DFT code for the band gap and the permittivities, and pydefect 0.10.1 for the correction", "known_error": "Only two deep acceptors' levels were checked, which were 0.06 and 0.13 eV deeper than measured; it binds localised holes less deeply than our study in r²SCAN, by up to 2 eV in the widest gaps."}, "notes": ["Charges from +1 to −1 were calculated, in a supercell of 64 atoms whose images lie 11.1 Å apart. There, at one mean-value k-point, away from Γ, VASP relaxed ten defect structures with PBEsol, and then, with r²SCAN, the best at each charge that the defect held. A relaxation stops, often at its first step in the second functional, once it is predicted to gain under 4 meV more in the first or 8 meV in the second, and that gain is counted. One that runs out of steps may have up to 50 meV left. The size correction (after Kumagai and Oba) uses a static permittivity of 19.3 to 19.4 by axis.", "Only the nearest neighbours are listed, so longer bonds may be left out.", "The remaining notes are on the crystal's structure and ground state.", "The gap in r²SCAN is typically 20 to 30% too narrow, by our tests."], "caution": "Some of these results are doubtful; see the notes after them.", "values": {"host_band_gap_eV": 4.19, "stable_charges": [0, -1], "further_charges_may_be_stable": true, "transition_levels": [{"charges": "0/-1", "above_valence_band_eV": null, "below_conduction_band_eV": null}]}, "structure": {"origin_choice": 2, "cell": {"a": 3.935, "c": 7.799}, "sites": [["Ba", "2c", 0.25, 0.25, 0.3227], ["Mg", "2c", 0.25, 0.25, 0.921], ["O", "2a", 0.75, 0.25, 0], ["O", "2c", 0.25, 0.25, 0.6609]], "relaxed_in": "r²SCAN", "starting_structure": "a calculated one from the Alexandria database"}, "ground_state": {"method": "r²SCAN", "program": "our DFT code", "energy_above_hull_meV_per_atom": 35, "magnetic_order": "none"}, "notes_on_the_results": {"notes": ["VASP then ran HSE06 on two of the defect's structures and on the perfect cell, with the atoms held. Those are the states that were stable in r²SCAN or might become so, and the hybrid hasn't tested any other charge. The valence-band top is the perfect cell's highest level, moved by r²SCAN's step from its k-point to the true top, and the gap of 4.2 eV is HSE06's by our DFT code.", "As the Fermi level rises through the gap, the defect's charge goes from 0 to −1. (0/−1) isn't settled: at a charge of 0, the study in r²SCAN, with self-interaction taken out, traps its hole, and the hybrid binds it less than that study does, and by under 0.6 eV if at all, on a structure from that study. It isn't known whether the defect can turn positive.", "Counting from the valence-band top, the study from r²SCAN's energies, in the same gap, has (0/−1) at 0.90 eV. That study's energy at a charge of 0 isn't plain r²SCAN's, whose self-interaction tends to spread a carrier. The trapped hole's energy is taken from its orbital, as calculated in the same structure without that carrier.", "At a charge of −1, it has 9 O at 2.72 to 3.24 Å and 1 Mg at 3.10 Å, where Ba had 9 O at 2.64 to 3.19 Å and 1 Mg at 3.13 Å.", "With self-interaction taken out, the study in r²SCAN traps a hole 0.90 eV from the valence-band top, at a charge of 0. Methods can differ by half an eV or more on such a carrier, even on one structure.", "These further numbers aren't settled. A state at a charge of 0 isn't counted, since a carrier is bound less than in r²SCAN with its self-interaction taken out. If it is counted, then by HSE06's own states, at 0 and −1, (0/−1) lies 0.43 eV above the valence-band top.", "No starting structure put a second hole into the first one's distortion, so a state with two may lie lower than any here, which would deepen its level or add one.", "HSE06 often makes so wide a gap too narrow, by a few tenths of an eV or, in the widest, by over 2 eV, so levels may lie further from one edge or both than is given, and one just inside the true gap may be missed."]}, "run_times": {"this_property": ["Our DFT code, r²SCAN single point (8 atoms, 64 k-points): 3 s on 4 vCPUs (AMD EPYC).", "Our DFT code, HSE06 single point with band energies (8 atoms, 75 k-points, bands at 3 k-points): 34 s on 16 vCPUs (Intel Xeon).", "Our DFT code, r²SCAN single point with band energies (8 atoms, 144 k-points, bands at 4 k-points): 4 s on 4 vCPUs (AMD EPYC).", "Our DFT code, r²SCAN DFPT Γ-point phonons, permittivity and Born charges with their ground state (8 atoms, 64 k-points, further k-points of its own for the field's response): 36 s on 4 vCPUs (AMD EPYC).", "pydefect, finite-size charge corrections, 16 runs: 2 to 3 s each on 4 vCPUs, summing to 34 s.", "Its runs, timed or not, include those on the perfect crystal, and the semilocal search for the defect's structures."]}}